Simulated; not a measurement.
{"material": "P4/nmm HfSiS(001) on Pm-3m NbO(110)", "family": "joints between two conductors", "design": {"substrate": "NbO", "film": "HfSiS", "fit": 1}, "method": "One abrupt interface between two stoichiometric slabs in vacuum, at 0 K, with the film strained to the substrate. Indices are on the axes of each space group's standard setting. Each crystal was relaxed beforehand in r²SCAN+rVV10 in VASP. The learned potential PET-MAD ranked its faces and endings, and with D3 chose the arrangement, and but for magnetic metals and some other magnets set the film's thinning and inner displacements and each slab's far face, which DFT holds as they are. r²SCAN+rVV10 in our DFT code (PAW, 480 eV, dipole correction) relaxed up to 6 Å on each side of the interface, and the same atoms of each slab alone, for up to three pairs of endings. The values are those of the pair with the highest work of separation less the cost of its two cuts, which is the potential's less what the bare slabs gain in DFT.", "check_against_measurements": {"summary": "The works were compared with published values for 30 pairs. The 6 pairs of solid elements, whose values rest on estimated surface energies, were 0.27 J/m² off (root mean square), but the 24 of a metal on a carbide, nitride or boride, mostly measured as liquid drops and then raised by 28% (the median by which the solid metals' calculated surface energies exceed their liquids' measured surface tensions), were 1.3 J/m² too high on average, and their differences hardly beat predicting none (1.15 against 1.26 J/m²). The work functions of 41 faces, nearly all of elements, were 0.31 eV off, and 0.11 eV too low on average. Works between other compounds, and the distance, are unchecked. About a fifth of the library was added after this comparison: most of its magnets, ordered alloys and semimetals, every crystal of over 24 atoms, and those with Pr, Nd or a noble gas.", "properties": {"work of separation": {"bar": "missed, with an error in a change of 1.18 J/m², against a bar of 0.45 and 1.44 for predicting no change", "least_change_taken_as_resolved": "1.45 J/m²"}, "contact potential": {"bar": "missed, with an error in a change of 0.41 eV, against a bar of 0.30 and 0.82 for predicting no change", "least_change_taken_as_resolved": "0.45 eV"}}}, "warnings": ["Nothing tests how far the two crystals would react in time, or whether this interface could be grown. Other faces, endings or oxygen contents can give very different values."], "caution": "Some of these results are doubtful; see the notes after them.", "substrate": {"formula": "NbO", "space_group": "Pm-3m", "lattice_lengths_A": [4.208, 4.208, 4.208], "face": "(110)", "cells_in_the_ending": 1, "outer_planes_before_relaxing": "NbO, NbO at 1.5 Å, Nb₂O₂ at 3.0 Å (the cut goes through a plane of Nb₂O₂, and leaves it partly filled, with NbO)", "on_the_relaxed_bare_face": "each element's outermost atom lies at a depth of 0.0 Å for O and 0.4 Å for Nb", "bare_work_function_eV": 2.54}, "film": {"formula": "HfSiS", "space_group": "P4/nmm", "lattice_lengths_A": [3.515, 3.515, 7.999], "face": "(001)", "cells_in_the_ending": 1, "outer_planes_before_relaxing": "S, Hf at 0.9 Å", "on_the_relaxed_bare_face": "each element's outermost atom lies at a depth of 0.0 Å for S, 1.0 Å for Hf and 3.1 Å for Si", "note": "The lattice lengths are the unstrained crystal's, and the bare levels the strained film's.", "bare_work_function_eV": 4.76}, "fit": "6 cells of HfSiS(001) on 3 of NbO(110), with [100] along [1-11], in 75.1 Å² and 144 atoms; the film is strained by +3.7% and −2.2% in the plane and −0.3% along its normal", "values": {"work_of_separation_J_per_m2": 1.11, "shortest_distance_across_A": 2.47, "contact_potential_eV": 2.22}, "standard_errors": {}, "definitions": {"work_of_separation_J_per_m2": "The energy to part the interface into two relaxed slabs, with the film still strained.", "shortest_distance_across_A": "The shortest distance between an atom of the substrate and one of the film.", "contact_potential_eV": "The film's work function less the substrate's, on the bare faces that join."}, "search": ["the learned potential PET-MAD, with D3's dispersion, relaxed 32 placings, and has a work of separation of 1.05 J/m² for this one", "NbO ends, before relaxing and in one cell of its face, in NbO, NbO at 1.5 Å, Nb₂O₂ at 3.0 Å (the cut goes through a plane of Nb₂O₂, and leaves it partly filled, with NbO)", "HfSiS ends, before relaxing and in one cell of its face, in S, Hf at 0.9 Å"], "other_endings": [], "bonding": "shortest distance across 2.47 Å (S–Nb, the film's atom first); contacts within 1.17 times their covalent radii and 0.7 Å of both atoms' shortest: S–Nb 5.3 per nm² at 2.47–2.77 Å", "structure": {"cell_A": [[4.208, 5.952, 0.0], [-8.417, 5.952, 0.0], [0.0, 0.0, 43.2]], "symbols": "Nb O Nb O Nb Nb O O Nb O Nb Nb O O Nb O Nb Nb O O Nb O Nb O Nb O Nb O Nb Nb O O Nb O Nb Nb O O Nb O Nb Nb O O Nb O Nb O Nb O Nb O Nb Nb O O Nb O Nb Nb O O Nb O Nb Nb O O Nb O Nb O S Hf Si Si Hf S S Hf Si Si Hf S S Hf Si Si Hf S S Hf Si Si Hf S S Hf Si Si Hf S S Hf Si Si Hf S S Hf Si Si Hf S S Hf Si Si Hf S S Hf Si Si Hf S S Hf Si Si Hf S S Hf Si Si Hf S S Hf Si Si Hf S", "substrate_atoms": 72, "positions_from_the_learned_potential_A": [[-2.11, 7.32, 7.95], [-4.22, 7.07, 7.52], [-4.21, 6.05, 9.27], [-2.12, 8.88, 9.11], [-2.11, 10.34, 10.55], [-2.11, 7.37, 10.59], [-4.21, 7.35, 10.77], [-4.22, 10.27, 10.42], [-4.2, 8.96, 12.11], [-2.11, 5.91, 12.09], [-2.1, 7.44, 13.59], [-6.31, 4.46, 13.59], [-4.21, 10.42, 13.59], [-4.21, 7.44, 13.59], [-4.21, 5.99, 15.09], [-2.11, 8.88, 15.08], [-2.11, 10.35, 16.56], [-2.1, 7.34, 16.62], [-4.2, 7.33, 16.77], [-4.21, 10.33, 16.45], [-4.2, 9.06, 17.99], [-2.03, 5.91, 18.06], [-6.26, 4.53, 19.29], [-4.18, 10.18, 19.66], [-6.32, 7.32, 7.95], [-0.01, 1.12, 7.52], [-0.0, 0.1, 9.27], [-6.32, 8.88, 9.11], [2.1, 4.39, 10.55], [-6.32, 7.37, 10.59], [-0.0, 1.4, 10.77], [-0.01, 4.31, 10.42], [0.0, 3.01, 12.11], [-6.32, 5.91, 12.09], [-6.31, 7.44, 13.59], [2.1, 4.46, 13.59], [0.0, 4.46, 13.59], [-0.0, 1.49, 13.59], [0.01, 0.03, 15.06], [-6.3, 8.91, 15.06], [2.12, 4.4, 16.6], [-6.3, 7.39, 16.57], [-0.0, 1.32, 16.71], [0.01, 4.43, 16.43], [0.03, 3.05, 17.84], [-6.35, 5.95, 17.99], [2.13, 4.39, 19.31], [-0.0, 3.97, 19.54], [2.1, 7.32, 7.95], [-0.01, 7.07, 7.52], [-0.0, 6.05, 9.27], [-2.12, 2.93, 9.11], [-2.11, 4.39, 10.55], [2.1, 7.37, 10.59], [-0.0, 7.35, 10.77], [-4.22, 4.31, 10.42], [-4.2, 3.01, 12.11], [2.1, 5.91, 12.09], [2.1, 7.44, 13.59], [-2.1, 4.46, 13.59], [-4.21, 4.46, 13.59], [0.0, 7.44, 13.59], [0.0, 6.0, 15.07], [-2.12, 2.95, 15.08], [-2.1, 4.39, 16.63], [2.09, 7.38, 16.62], [0.0, 7.37, 16.73], [-4.21, 4.38, 16.46], [-4.26, 3.11, 18.03], [2.08, 5.92, 18.07], [-2.14, 4.36, 19.34], [-4.2, 4.63, 19.36], [-3.44, 5.17, 35.68], [-3.09, 2.69, 34.71], [-4.49, 3.69, 32.59], [-2.04, 4.18, 32.61], [-3.44, 5.17, 30.47], [-3.09, 2.69, 29.59], [-3.44, 5.17, 27.67], [-3.09, 2.69, 26.79], [-4.49, 3.68, 24.65], [-2.03, 4.18, 24.68], [-3.42, 5.19, 22.58], [-3.04, 2.72, 21.46], [-0.64, 3.19, 35.68], [-0.28, 0.71, 34.71], [-1.69, 1.7, 32.59], [0.77, 2.2, 32.61], [-0.63, 3.19, 30.47], [-0.28, 0.71, 29.59], [-0.64, 3.19, 27.67], [-0.28, 0.71, 26.79], [-1.69, 1.71, 24.65], [0.76, 2.2, 24.68], [-0.64, 3.19, 22.56], [-0.28, 0.74, 21.53], [-6.25, 7.16, 35.68], [-5.9, 4.68, 34.71], [-7.3, 5.67, 32.59], [-4.84, 6.17, 32.61], [-6.25, 7.16, 30.47], [-5.9, 4.68, 29.59], [-6.25, 7.16, 27.67], [-5.9, 4.68, 26.79], [-7.3, 5.67, 24.66], [-4.84, 6.16, 24.69], [-6.25, 7.15, 22.59], [-5.91, 4.64, 21.75], [-1.34, 8.15, 35.68], [-0.99, 5.67, 34.71], [-2.39, 6.66, 32.59], [0.07, 7.16, 32.61], [-1.34, 8.15, 30.47], [-0.99, 5.67, 29.59], [-1.34, 8.15, 27.67], [-0.99, 5.67, 26.79], [-2.39, 6.66, 24.66], [0.07, 7.16, 24.66], [-1.37, 8.12, 22.56], [-1.03, 5.71, 21.55], [1.47, 6.17, 35.68], [1.82, 3.69, 34.71], [0.42, 4.68, 32.59], [2.87, 5.17, 32.61], [1.47, 6.16, 30.47], [1.82, 3.69, 29.59], [1.47, 6.16, 27.67], [1.82, 3.69, 26.79], [0.42, 4.69, 24.65], [2.87, 5.18, 24.68], [1.5, 6.19, 22.56], [1.85, 3.67, 21.72], [-4.14, 10.13, 35.68], [-3.79, 7.65, 34.71], [-5.2, 8.65, 32.59], [-2.74, 9.14, 32.61], [-4.14, 10.13, 30.47], [-3.79, 7.65, 29.59], [-4.14, 10.13, 27.67], [-3.79, 7.65, 26.79], [-5.19, 8.64, 24.66], [-2.75, 9.13, 24.68], [-4.15, 10.13, 22.56], [-3.82, 7.6, 21.51]], "relaxed_positions_A": [[-2.11, 7.32, 7.95], [-4.22, 7.07, 7.52], [-4.21, 6.05, 9.27], [-2.12, 8.88, 9.11], [-2.11, 10.34, 10.55], [-2.11, 7.37, 10.59], [-4.21, 7.35, 10.77], [-4.22, 10.27, 10.42], [-4.2, 8.96, 12.11], [-2.11, 5.91, 12.09], [-2.1, 7.44, 13.59], [-6.31, 4.46, 13.59], [-4.21, 10.42, 13.59], [-4.21, 7.44, 13.59], [-4.2, 5.98, 15.07], [-2.11, 8.88, 15.07], [-2.11, 10.33, 16.54], [-2.1, 7.34, 16.63], [-4.21, 7.35, 16.7], [-4.21, 10.37, 16.5], [-4.18, 9.01, 18.01], [-2.05, 5.86, 18.05], [-6.29, 4.56, 19.32], [-4.19, 10.2, 19.66], [-6.32, 7.32, 7.95], [-0.01, 1.12, 7.52], [-0.0, 0.1, 9.27], [-6.32, 8.88, 9.11], [2.1, 4.39, 10.55], [-6.32, 7.37, 10.59], [-0.0, 1.4, 10.77], [-0.01, 4.31, 10.42], [0.0, 3.01, 12.11], [-6.32, 5.91, 12.09], [-6.31, 7.44, 13.59], [2.1, 4.46, 13.59], [0.0, 4.46, 13.59], [0.0, 1.49, 13.59], [-0.0, 0.02, 15.05], [-6.3, 8.91, 15.05], [2.12, 4.39, 16.57], [-6.3, 7.4, 16.58], [-0.0, 1.36, 16.64], [0.0, 4.44, 16.47], [0.02, 3.01, 17.87], [-6.36, 5.91, 17.96], [2.11, 4.4, 19.34], [0.01, 4.08, 19.51], [2.1, 7.32, 7.95], [-0.01, 7.07, 7.52], [-0.0, 6.05, 9.27], [-2.12, 2.93, 9.11], [-2.11, 4.39, 10.55], [2.1, 7.37, 10.59], [-0.0, 7.35, 10.77], [-4.22, 4.31, 10.42], [-4.2, 3.01, 12.11], [2.1, 5.91, 12.09], [2.1, 7.44, 13.59], [-2.1, 4.46, 13.59], [-4.21, 4.46, 13.59], [0.0, 7.44, 13.59], [-0.0, 5.99, 15.07], [-2.11, 2.95, 15.07], [-2.11, 4.39, 16.6], [2.09, 7.38, 16.62], [-0.01, 7.37, 16.69], [-4.21, 4.42, 16.49], [-4.27, 3.1, 18.01], [2.09, 5.88, 18.04], [-2.1, 4.32, 19.37], [-4.22, 4.54, 19.4], [-3.47, 5.2, 35.73], [-3.12, 2.72, 34.77], [-4.52, 3.72, 32.64], [-2.07, 4.21, 32.66], [-3.47, 5.2, 30.53], [-3.12, 2.72, 29.65], [-3.47, 5.2, 27.72], [-3.12, 2.72, 26.84], [-4.52, 3.7, 24.68], [-2.06, 4.21, 24.71], [-3.45, 5.22, 22.59], [-3.02, 2.78, 21.47], [-0.66, 3.22, 35.73], [-0.31, 0.74, 34.77], [-1.72, 1.73, 32.64], [0.74, 2.23, 32.66], [-0.66, 3.22, 30.53], [-0.31, 0.74, 29.65], [-0.66, 3.22, 27.72], [-0.31, 0.74, 26.84], [-1.71, 1.74, 24.68], [0.73, 2.23, 24.71], [-0.67, 3.22, 22.6], [-0.3, 0.78, 21.53], [-6.28, 7.19, 35.73], [-5.92, 4.71, 34.77], [-7.33, 5.7, 32.64], [-4.87, 6.2, 32.66], [-6.27, 7.19, 30.53], [-5.92, 4.71, 29.65], [-6.28, 7.19, 27.72], [-5.92, 4.71, 26.84], [-7.33, 5.7, 24.69], [-4.87, 6.19, 24.71], [-6.27, 7.18, 22.61], [-5.93, 4.66, 21.76], [-1.37, 8.18, 35.73], [-1.01, 5.7, 34.77], [-2.42, 6.69, 32.64], [0.04, 7.19, 32.66], [-1.37, 8.18, 30.53], [-1.01, 5.7, 29.65], [-1.37, 8.18, 27.72], [-1.01, 5.7, 26.84], [-2.42, 6.69, 24.69], [0.04, 7.19, 24.68], [-1.41, 8.14, 22.58], [-1.08, 5.73, 21.54], [1.44, 6.2, 35.73], [1.79, 3.72, 34.77], [0.39, 4.71, 32.64], [2.84, 5.2, 32.66], [1.44, 6.19, 30.53], [1.79, 3.71, 29.65], [1.44, 6.19, 27.72], [1.79, 3.71, 26.84], [0.39, 4.72, 24.68], [2.85, 5.21, 24.7], [1.47, 6.22, 22.58], [1.81, 3.71, 21.72], [-4.17, 10.16, 35.73], [-3.82, 7.68, 34.77], [-5.22, 8.68, 32.64], [-2.77, 9.17, 32.66], [-4.17, 10.16, 30.53], [-3.82, 7.68, 29.65], [-4.17, 10.16, 27.72], [-3.82, 7.68, 26.84], [-5.22, 8.67, 24.68], [-2.78, 9.16, 24.71], [-4.17, 10.16, 22.56], [-3.86, 7.64, 21.53]], "largest_force_eV_per_A": 0.059}, "notes_on_the_results": {"warnings": ["HfSiS has few states at its Fermi level, which its faces, strain or doping can therefore move, and it's calculated without spin–orbit coupling."]}, "run_times": ["structure search with the learned potential PET-MAD and D3 (144 atoms): 197 s on 16 vCPUs (AMD EPYC).", "r²SCAN+rVV10 relaxation of a slab in our DFT code, 3 runs (72 to 144 atoms): 71 to 480 s each on 16 vCPUs (Intel Xeon).", "r²SCAN+rVV10 single point of a slab in our DFT code (144 atoms): 540 s on 60 vCPUs (Intel Xeon).", "r²SCAN+rVV10 single point of a slab in our DFT code, 2 runs (72 atoms): 156 to 175 s each on 16 vCPUs (Intel Xeon)."]}